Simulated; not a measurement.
{"formula": "HgNiF2", "space_group": "Fdd2", "property": "band gap", "method": {"name": "HSE06, without phonons or spin–orbit coupling, but for the values that name the coupling", "program": "dft", "known_error": "In our tests on 44 magnetic insulators of 3d metals, HSE06 missed the measured gap, mostly an edge of absorption, by 0.7 eV on average, and was usually too wide."}, "notes": ["HSE06's band edges were sought on its k-mesh, at points where the ground state's bands lie at or near their edges, and where its own levels pointed to a narrower gap. So a place that symmetry doesn't fix is usually taken from those bands, and is only rough.", "That is with the moments along c, and is only an estimate, since a magnet's band edges may be other states in the two methods.", "Coordinates of k are in the reciprocal axes of the conventional cell.", "The remaining notes are on the crystal's structure and ground state.", "r²SCAN+U can choose the wrong magnetic order, or give one to a crystal that really has none.", "With a U, an order of the d orbitals can distort a crystal far more than it really does."], "values": {"band_gap_eV": 1.4, "gap_type": "indirect", "valence_top_at": "Γ", "conduction_bottom_at": "near k = (0.67, 0.19, 0.54)", "least_direct_gap_eV": 1.62, "least_direct_gap_at": "Γ", "band_gap_with_spin_orbit_eV": 1.37, "sizes_of_the_largest_moments_within_atomic_spheres_μB": {"Ni": 1.7}}, "structure": {"cell": {"a": 8.811, "b": 9.292, "c": 6.455}, "sites": [["Hg", "8a", 0, 0, 0], ["Ni", "8a", 0, 0, 0.4154], ["F", "16b", 0.1229, 0.3276, 0.8888]], "relaxed_in": "r²SCAN+U (U = 2.4 eV on Ni)", "starting_structure": "a calculated one from the Alexandria database"}, "ground_state": {"method": "r²SCAN+U", "program": "dft", "energy_above_hull_meV_per_atom": 256, "band_gap_eV": 1.15, "band_gap_with_spin_orbit_eV": 1.12, "magnetic_order": "antiferromagnetic"}, "notes_on_the_results": {"notes": ["The gap with spin–orbit coupling is HSE06's, less the 0.03 eV that the coupling takes from the gap in r²SCAN+U on this structure.", "The remaining notes are on the crystal's structure and ground state.", "The crystal's relaxation began in space group I-42d with 8 atoms in the primitive cell, and didn't keep that symmetry."]}, "run_times": {"this_property": ["HSE06 single point with band energies, 2 runs (8 atoms, 4×4×4 k-mesh, bands at 2 k-points, spin-polarised): 27 to 38 s each on 16 vCPUs.", "PBEsol+U single point, 2 runs (8 atoms, 3×3×3 k-mesh, spin-polarised): 8 to 9 s each on 4 vCPUs (Intel Xeon).", "PBEsol+U search for the lowest filling of the orbitals (8 atoms, 3×3×3 k-mesh, spin-polarised, light settings): 30 s on 4 vCPUs (Intel Xeon).", "Together these used 20 vCPU-minutes."]}}